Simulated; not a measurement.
{"guest": "Nb", "face": "CoAl(110)", "about": "Nb in place of Co, from the face inwards. That bears on whether it gathers at the face of a growing film of CoAl, or is buried in it. The face was cut from the crystal with a = 2.84 Å, with Al and Co outermost. It's the face that NiAl and RhAl have lowest in rev-vdW-DF2, and its surface energy is 5% above that of CoAl's own lowest, (210), at the middle of the film's range of chemical potentials. In r²SCAN+rVV10 a thinner clean slab has a lower magnetic state, which isn't used.", "method": "Plane-wave PAW DFT in VASP 6.6.1, with its usual datasets at 450 eV. rev-vdW-DF2 made the structures, from the proposals of the learned potential PET-MAD. RPBE, BEEF-vdW and r²SCAN+rVV10 are single points on those, with all lengths scaled to each one's own lattice. The face is an ideal one, in a small cell with no other defect, and energies are electronic unless they say otherwise. The slab is Al36Co36, 10.1 Å thick with its lowest 24 atoms held, in a cell of 0.68 nm² by 23.5 Å. Its k-mesh is 3×3 for structures and 4×4 shifted for energies, which are extrapolated from a Gaussian smearing of 0.2 eV, and have a dipole correction. The slab's runs have no spin, and each state was tested for a magnet from one start in rev-vdW-DF2. Against rev-vdW-DF2's, lengths are +1.3% in RPBE, +0.7% in BEEF-vdW, -0.7% in r²SCAN+rVV10. The guest is counted from solid Nb, and the atom that it replaces from ferromagnetic solid Co, which needn't be in equilibrium with this compound.", "search": "One Co atom was replaced in each of 3 of its planes. At each site, PET-MAD relaxed 32 starts up to 1.5 Å off the site, and DFT the lowest one or two that stayed within 2.4 Å of it and left the other atoms on theirs. Any structure in which whole planes of the film had slid was set aside, even if lower, since these values are for the unfaulted film. The guest may be lower between the atoms, on top of the face, or where a neighbour has filled the site, none of which is sought here, and nor is any barrier.", "known_errors": ["Our check against measurements, mostly quoted ones, had only lone atoms in pure metals, with no halogen and only two on a lattice site. It added the interstitials' zero-point energies. For the deepest H's energy against the enthalpy of solution in the bulk, in 14 cases (H), rev-vdW-DF2 was off by a mean 0.11 eV (24% of their mean size), and by 21% in the changes between them, which met our mark. The first figure is 42% in RPBE, 52% in BEEF-vdW and 23% in r²SCAN+rVV10. For the face's state against the deepest, beside the enthalpy of segregation, in 15 cases (C, S, Si and H), rev-vdW-DF2 was off by a mean 0.29 eV (23% of their mean size), and by 56% in the changes between them, which missed our mark. The first figure is 25% in RPBE, 25% in BEEF-vdW and 30% in r²SCAN+rVV10. Those on a lattice site were off by 0.70 eV (50%) and 0.75 eV (79%), against measurements that we had marked beforehand as weak.", "In random samples, the differences between a case's states and tops moved by a mean 0.01 eV (1% of their mean size) and at most 0.10 eV, in 174 cases, with two more k-points each way in rev-vdW-DF2. Lone atoms' formation energies then moved by a mean 0.01 eV (1% of their mean size) and at most 0.14 eV, in 171 cases. The Bader charges' grid wasn't tested.", "Our DFT code, a second code with its own datasets, differed on the energies between states and tops by a mean 0.02 eV (1% of their mean size) and at most 0.14 eV, in 122 cases, and in r²SCAN+rVV10 by a mean 0.02 eV (1% of their mean size) and at most 0.15 eV, in 122 cases. It didn't repeat the formation energies.", "On lattice sites, a larger slab moved those differences in rev-vdW-DF2 by a mean 0.11 eV (13% of their mean size) and at most 0.53 eV, in 18 cases, and the formation energies by a mean 0.09 eV (5% of their mean size) and at most 0.59 eV, in 20 cases.", "Between the atoms, a larger slab moved those differences in rev-vdW-DF2 by a mean 0.08 eV (4% of their mean size) and at most 0.37 eV, in 9 cases, and the formation energies by a mean 0.05 eV (4% of their mean size) and at most 0.20 eV, in 9 cases.", "With three times the starts, on the same potential, 1 of 119 states and 1 of 15 tops were new or over 0.05 eV lower."], "sites": [{"site_under_the_outermost_atoms_Å": 0.2, "the_guest_lies": "in the site", "formation_energy_eV": {"rev-vdW-DF2": 1.34, "RPBE": 1.23, "BEEF-vdW": 1.34, "r²SCAN+rVV10": 1.12, "range": "0.22 eV, 17% of their mean size", "signs": "agree"}, "energy_over_that_at_4.1_Å_eV": {"rev-vdW-DF2": -1.42, "RPBE": -1.29, "BEEF-vdW": -1.35, "r²SCAN+rVV10": -1.92, "range": "0.63 eV, 42% of their mean size", "signs": "agree"}, "in_rev-vdW-DF2": {"move_off_the_site_Å": 0.37, "height_over_the_clean_face's_outermost_atoms_Å": 0.17, "nearest_neighbours_Å": {"Al": [2.63, 2.63, 2.67, 2.67, 2.73, 2.73], "Co": [2.71, 2.71, 3.0, 3.0]}, "bader_charge_e": -0.07, "largest_move_of_a_film_atom_Å": 0.22, "it_and_its_neighbours_Å": "Nb 0.00 0.00 0.17; Al 1.49 2.16 0.06; Al -1.49 -2.16 0.06; Al 2.57 -0.70 0.05; Al -2.57 0.70 0.05; Co -0.92 2.53 -0.19; Co 0.92 -2.53 -0.19; Al -0.48 1.34 -2.16; Al 0.48 -1.34 -2.16; Co 1.86 0.66 -2.09; Co -1.86 -0.66 -2.09"}}, {"site_under_the_outermost_atoms_Å": 2.1, "the_guest_lies": "in the site", "formation_energy_eV": {"rev-vdW-DF2": 1.28, "RPBE": 1.24, "BEEF-vdW": 1.36, "r²SCAN+rVV10": 1.32, "range": "0.12 eV, 9% of their mean size", "signs": "agree"}, "energy_over_that_at_4.1_Å_eV": {"rev-vdW-DF2": -1.48, "RPBE": -1.28, "BEEF-vdW": -1.33, "r²SCAN+rVV10": -1.72, "range": "0.44 eV, 30% of their mean size", "signs": "agree"}, "in_rev-vdW-DF2": {"move_off_the_site_Å": 0.5, "height_over_the_clean_face's_outermost_atoms_Å": -1.64, "nearest_neighbours_Å": {"Co": [2.37, 2.37, 2.83, 2.83], "Al": [2.64, 2.64, 2.65, 2.65, 2.71, 2.71, 2.85, 2.85]}, "bader_charge_e": 0.21, "largest_move_of_a_film_atom_Å": 0.57, "it_and_its_neighbours_Å": "Nb 0.00 0.00 -1.64; Co -1.78 -0.64 -0.20; Co 1.78 0.64 -0.20; Al 1.47 2.12 -2.16; Al -1.47 -2.12 -2.16; Al 2.51 -0.72 -2.15; Al -2.51 0.72 -2.15; Al -0.56 1.52 0.53; Al 0.56 -1.52 0.53; Co -0.94 2.63 -2.11; Co 0.94 -2.63 -2.11; Al 0.48 -1.34 -4.11; Al -0.48 1.34 -4.11"}}, {"site_under_the_outermost_atoms_Å": 4.1, "the_guest_lies": "in the site", "formation_energy_eV": {"rev-vdW-DF2": 2.76, "RPBE": 2.53, "BEEF-vdW": 2.68, "r²SCAN+rVV10": 3.04, "range": "0.51 eV, 19% of their mean size", "signs": "agree"}, "in_rev-vdW-DF2": {"move_off_the_site_Å": 0.19, "height_over_the_clean_face's_outermost_atoms_Å": -3.95, "nearest_neighbours_Å": {"Al": [2.59, 2.59, 2.61, 2.61, 2.61, 2.61, 2.67, 2.68], "Co": [2.63, 2.64, 2.81, 2.81, 2.94, 2.94]}, "bader_charge_e": -0.26, "largest_move_of_a_film_atom_Å": 0.3, "it_and_its_neighbours_Å": "Nb 0.00 0.00 -3.95; Al 1.47 2.13 -4.11; Al -1.47 -2.13 -4.11; Al 0.52 -1.46 -1.85; Al -0.51 1.46 -1.85; Al -2.50 0.72 -4.11; Al 2.50 -0.72 -4.11; Co -1.83 -0.65 -2.17; Co 1.84 0.64 -2.17; Al -0.49 1.38 -6.19; Al 0.49 -1.38 -6.19; Co -0.94 2.64 -4.09; Co 0.94 -2.65 -4.09; Co 1.88 0.66 -6.11; Co -1.88 -0.66 -6.11"}}], "doubts": ["Some of these results are doubtful; see the notes after them."], "notes_on_the_results": {"doubts": ["The state at 2.1 Å may be a magnet, as its test with spin gave no usable energy."]}, "run_times": ["rev-vdW-DF2 single points on a crystal at several volumes in VASP, 3 runs (1 to 2 atoms): 338 to 432 s each on 16 vCPUs (AMD EPYC).", "RPBE single points on a crystal at several volumes in VASP, 3 runs (1 to 2 atoms): 24 to 76 s each on 16 vCPUs (AMD EPYC, Intel Xeon).", "BEEF-vdW single points on a crystal at several volumes in VASP, 3 runs (1 to 2 atoms): 380 to 399 s each on 16 vCPUs (AMD EPYC).", "r²SCAN+rVV10 single points on a crystal at several volumes in VASP, 3 runs (1 to 2 atoms): 83 to 214 s each on 16 vCPUs (AMD EPYC).", "a search with the learned potential PET-MAD, 4 runs (72 atoms): 47 to 73 s each on 16 vCPUs (AMD EPYC, Intel Xeon).", "rev-vdW-DF2 relaxation of a slab in VASP, with the learned potential PET-MAD choosing the steps, 5 runs (72 atoms): 583 to 1,612 s each on 16 vCPUs (AMD EPYC, Intel Xeon).", "rev-vdW-DF2 single point on a slab in VASP, with Bader's charges by critic2, 4 runs (72 atoms): 671 to 760 s each on 16 vCPUs (AMD EPYC, Intel Xeon).", "RPBE, BEEF-vdW and r²SCAN+rVV10 single points on a slab in VASP, 4 runs (72 atoms): 2,967 to 4,278 s each on 16 vCPUs (AMD EPYC, Intel Xeon).", "rev-vdW-DF2 test for spin in VASP, 4 runs (72 atoms): 4,205 to 11,407 s each on 16 vCPUs (AMD EPYC, Intel Xeon)."]}